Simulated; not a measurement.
{"formula": "Mn2Nb3VO12", "space_group": "Pc", "property": "electric field gradients and quadrupole couplings", "method": {"name": "r²SCAN+U (U = 1.7 eV on Mn and 1 eV on V)", "program": "dft", "known_error": "In our tests on 74 crystals, none a known magnet or with a U, 83 quadrupole couplings lay typically 10% from the measured ones, but small ones can be far off, and in four salts with nearly degenerate d orbitals Fe's Mössbauer splittings were mostly 1.6 to 3 times too large."}, "notes": ["The gradients are for atoms at rest. Vzz is the tensor's principal value of largest size. A coupling is the size of eQVzz/h, for the isotope's tabulated quadrupole moment Q (Stone, IAEA, INDC(NDS)-0833, 2021). A site's number counts its element's sites in the structure's order.", "The gradients are those of the magnetic state, whose order, uneven filling of the orbitals or slight distortion can give a site a gradient or an asymmetry that the structure's symmetry forbids. Where it makes a site's atoms differ, the largest is given. An NQR line leaves out the hyperfine field of that order, which would split it.", "The remaining notes are on the crystal's structure and ground state.", "In our tests on oxides of divalent Mn or Ni, the gap in r²SCAN with a U was mostly too narrow, by up to 1.8 eV.", "r²SCAN+U can choose the wrong magnetic order, or give one to a crystal that really has none."], "caution": "Some of these results are doubtful; see the notes after them.", "structure": {"cell": {"a": 14.296, "b": 5.731, "c": 5.009, "beta": 90.3}, "sites": [["Mn", "2a", 0, 0.1811, 0], ["Mn", "2a", 0.4871, 0.3173, 0.4928], ["Nb", "2a", 0.322, 0.1892, 0.9837], ["Nb", "2a", 0.6542, 0.1863, 1.0027], ["Nb", "2a", 0.8341, 0.3136, 0.5057], ["V", "2a", 0.1526, 0.3258, 0.4946], ["O", "2a", 0.0788, 0.1333, 0.3556], ["O", "2a", 0.0913, 0.4016, 0.7906], ["O", "2a", 0.2305, 0.3731, 0.1659], ["O", "2a", 0.2394, 0.1388, 0.6437], ["O", "2a", 0.3871, 0.0957, 0.2998], ["O", "2a", 0.4057, 0.3878, 0.838], ["O", "2a", 0.5727, 0.3861, 0.1516], ["O", "2a", 0.5903, 0.0991, 0.681], ["O", "2a", 0.7392, 0.1247, 0.3301], ["O", "2a", 0.7503, 0.376, 0.83], ["O", "2a", 0.8984, 0.3999, 0.1851], ["O", "2a", 0.9166, 0.1125, 0.6572]], "relaxed_in": "r²SCAN+U (U = 1.7 eV on Mn and 1 eV on V)", "starting_structure": "a calculated one from the Open Quantum Materials Database"}, "values": {"sites": {"Mn1": {"Vzz_1e21_V_per_m2": 1.88, "asymmetry": 0.28, "isotope": "55Mn", "quadrupole_coupling_size_MHz": 15.0, "highest_NQR_line_MHz": 4.44}, "Mn2": {"Vzz_1e21_V_per_m2": 1.61, "asymmetry": 0.61, "isotope": "55Mn", "quadrupole_coupling_size_MHz": 12.9, "highest_NQR_line_MHz": 3.64}, "Nb1": {"Vzz_1e21_V_per_m2": 8.93, "asymmetry": 0.54, "Vzz_axis": "at 35° to its shortest bond (to O)", "isotope": "93Nb", "quadrupole_coupling_size_MHz": 69.1, "highest_NQR_line_MHz": 11.2}, "Nb2": {"Vzz_1e21_V_per_m2": 7.51, "asymmetry": 0.2, "Vzz_axis": "at 43° to its shortest bond (to O)", "isotope": "93Nb", "quadrupole_coupling_size_MHz": 58.1, "highest_NQR_line_MHz": 9.65}, "Nb3": {"Vzz_1e21_V_per_m2": 7.67, "asymmetry": 0.19, "Vzz_axis": "at 41° to its shortest bond (to O)", "isotope": "93Nb", "quadrupole_coupling_size_MHz": 59.4, "highest_NQR_line_MHz": 9.87}, "V": {"Vzz_1e21_V_per_m2": 3.08, "asymmetry": 0.54, "isotope": "51V", "quadrupole_coupling_size_MHz": 3.87, "highest_NQR_line_MHz": 0.805}, "O1": {"Vzz_1e21_V_per_m2": -2.32, "asymmetry": 0.5, "isotope": "17O", "quadrupole_coupling_size_MHz": 1.43, "highest_NQR_line_MHz": 0.412}, "O2": {"Vzz_1e21_V_per_m2": -2.94, "asymmetry": 0.69, "isotope": "17O", "quadrupole_coupling_size_MHz": 1.82, "highest_NQR_line_MHz": 0.507}, "O3": {"Vzz_1e21_V_per_m2": -3.28, "asymmetry": 0.69, "isotope": "17O", "quadrupole_coupling_size_MHz": 2.03, "highest_NQR_line_MHz": 0.565}, "O4": {"Vzz_1e21_V_per_m2": 4.09, "asymmetry": 0.72, "isotope": "17O", "quadrupole_coupling_size_MHz": 2.53, "highest_NQR_line_MHz": 0.701}, "O5": {"Vzz_1e21_V_per_m2": -2.83, "asymmetry": 0.75, "isotope": "17O", "quadrupole_coupling_size_MHz": 1.75, "highest_NQR_line_MHz": 0.483}, "O6": {"Vzz_1e21_V_per_m2": 1.37, "asymmetry": 0.96, "isotope": "17O", "quadrupole_coupling_size_MHz": 0.848, "highest_NQR_line_MHz": 0.226}, "O7": {"Vzz_1e21_V_per_m2": 1.58, "asymmetry": 0.54, "isotope": "17O", "quadrupole_coupling_size_MHz": 0.976, "highest_NQR_line_MHz": 0.278}, "O8": {"Vzz_1e21_V_per_m2": -2.55, "asymmetry": 0.69, "isotope": "17O", "quadrupole_coupling_size_MHz": 1.58, "highest_NQR_line_MHz": 0.44}, "O9": {"Vzz_1e21_V_per_m2": -3.03, "asymmetry": 0.63, "isotope": "17O", "quadrupole_coupling_size_MHz": 1.88, "highest_NQR_line_MHz": 0.528}, "O10": {"Vzz_1e21_V_per_m2": -3.16, "asymmetry": 0.64, "isotope": "17O", "quadrupole_coupling_size_MHz": 1.96, "highest_NQR_line_MHz": 0.55}, "O11": {"Vzz_1e21_V_per_m2": -2.74, "asymmetry": 0.72, "isotope": "17O", "quadrupole_coupling_size_MHz": 1.7, "highest_NQR_line_MHz": 0.471}, "O12": {"Vzz_1e21_V_per_m2": 1.52, "asymmetry": 0.89, "isotope": "17O", "quadrupole_coupling_size_MHz": 0.941, "highest_NQR_line_MHz": 0.253}}}, "ground_state": {"method": "r²SCAN+U", "program": "dft", "energy_above_hull_meV_per_atom": 9, "magnetic_order": "ferrimagnetic", "kind_of_order_is_decided_in_this_method": false}, "notes_on_the_results": {"notes": ["By Löwdin's projections, Nb1's d orbitals hold 3.04 electrons, and dxy + dx²−y² − (dxz + dyz)/2 − dz² is +0.01, with z along the axis of Vzz; Nb2's d orbitals hold 3.04 electrons, and dxy + dx²−y² − (dxz + dyz)/2 − dz² is +0.02, with z along the axis of Vzz; Nb3's d orbitals hold 3.03 electrons, and dxy + dx²−y² − (dxz + dyz)/2 − dz² is +0.02, with z along the axis of Vzz. These counts move charge from anions to cations, so they compare only between sites with like neighbours, and to about 0.03 electron. A positive imbalance makes Vzz more positive, but uneven p orbitals, which aren't counted, often outweigh it.", "Where the asymmetry is near 1, Vzz's sign and axis say little.", "The remaining notes are on the crystal's structure and ground state.", "The magnetic order is undecided, since the lowest states are too close to rank with confidence.", "The gap depends on the order: in r²SCAN+U and on the same k-points, another state, with opposed spins and no net moment, has a gap that is 0.10 eV narrower."]}, "run_times": {"this_property": ["r²SCAN+U single point with electric field gradients (36 atoms, 100 k-points, spin-polarised): 4.5 min on 16 vCPUs (Intel Xeon).", "r²SCAN+U single point (36 atoms, 100 k-points, spin-polarised): 5.3 min on 16 vCPUs (Intel Xeon).", "Together these used 2.6 vCPU-hours."]}}